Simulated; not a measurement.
{"formula": "ScIr2Ga", "space_group": "Fm-3m", "property": "Mössbauer parameters", "of": {"nucleus": "193Ir"}, "method": {"name": "r²SCAN", "program": "dft", "known_error": "In our tests its isomer shifts missed 7 measured ones by 0.12 mm/s on average, of a range of 2.5, but none was in an alloy."}, "notes": ["The parameters are for atoms at rest. They are calculated with harder PAW data than usual. Velocities are for the γ ray of 73 keV.", "The isomer shift is against Ir metal, from the density at the nucleus by a straight line that is fitted to the measured shifts of 7 sites. So few sites make the known error itself unsure, and five of them are complex ions, which we calculated in salts of our own choice.", "The values leave out spin–orbit coupling."], "structure": {"cell": {"a": 6.213}, "sites": [["Sc", "4a", 0, 0, 0], ["Ir", "8c", 0.25, 0.25, 0.25], ["Ga", "4b", 0.5, 0.5, 0.5]], "relaxed_in": "r²SCAN", "starting_structure": "a calculated one from the Open Quantum Materials Database"}, "values": {"sites": {"Ir": {"isomer_shift_mm_per_s": -0.53, "quadrupole_splitting_mm_per_s": 0}}}, "ground_state": {"method": "r²SCAN", "program": "dft", "energy_above_hull_meV_per_atom": 0, "magnetic_order": "none"}, "notes_on_the_results": {"notes": ["By Löwdin's projections, Ir's d orbitals hold 8.10 electrons. These counts move charge from anions to cations, so they compare only between sites with like neighbours, and to about 0.03 electron."]}, "run_times": {"this_property": ["r²SCAN single point with electric field gradients, 2 runs (4 atoms, 800 eV cutoff): 27 s (19×19×19 k-mesh) and 58 s (26×26×26 k-mesh) on 4 vCPUs (AMD EPYC).", "r²SCAN single point (4 atoms, 15×15×15 k-mesh): 9 s on 4 vCPUs (AMD EPYC).", "Together these used 6.3 vCPU-minutes."]}}